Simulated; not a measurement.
{"formula": "Cs2In2(Te4O10)(TeO3)2", "space_group": "P-1", "property": "band gap", "method": {"name": "HSE06, without phonons or spin–orbit coupling, but for the values that name the coupling", "program": "dft"}, "notes": ["HSE06's band edges were sought on its k-mesh, at points where the ground state's bands lie at or near their edges, and where its own levels pointed to a narrower gap. So a place that symmetry doesn't fix is usually taken from those bands, and is only rough.", "The change that spin–orbit coupling makes to the gap is from HSE06 made self-consistent with it.", "Coordinates of k are in the reciprocal axes of the conventional cell."], "values": {"band_gap_eV": 4.36, "gap_type": "indirect", "valence_top_at": "near k = (0.22, 0.54, 0.47)", "conduction_bottom_at": "near k = (0.5, 0.3, 0.33)", "least_direct_gap_eV": 4.42, "least_direct_gap_at": "near k = (0.43, 0.62, 0.54)", "band_gap_with_spin_orbit_eV": 4.34, "least_direct_gap_with_spin_orbit_eV": 4.39}, "structure": {"cell": {"a": 5.831, "b": 7.849, "c": 11.349, "alpha": 79.27, "beta": 89.44, "gamma": 70.03}, "sites": [["Cs", "2i", 0.1743, 0.6128, 0.3385], ["In", "1a", 0, 0, 0], ["In", "1f", 0.5, 0, 0.5], ["Te", "2i", 0.0721, 0.8276, 0.6524], ["Te", "2i", 0.2191, 0.5136, 0.9206], ["Te", "2i", 0.4856, 0.0227, 0.1655], ["O", "2i", 0.1108, 0.4708, 0.1016], ["O", "2i", 0.1683, 0.222, 0.4278], ["O", "2i", 0.1724, 0.7611, 0.9194], ["O", "2i", 0.2278, 0.5778, 0.7341], ["O", "2i", 0.2413, 0.127, 0.9025], ["O", "2i", 0.2761, 0.8928, 0.1477], ["O", "2i", 0.2884, 0.8168, 0.5296], ["O", "2i", 0.4076, 0.0775, 0.6733]], "relaxed_in": "r²SCAN", "starting_structure": "a measured one from the Crystallography Open Database"}, "ground_state": {"method": "r²SCAN", "program": "dft", "energy_above_hull_meV_per_atom": 0, "band_gap_eV": 3.55, "band_gap_with_spin_orbit_eV": 3.53, "magnetic_order": "none"}, "notes_on_the_results": {"on_the_method": {"known_error": "In our tests on crystals other than halides to which it gave 4 to 6 eV, HSE06 missed 14 measured band gaps by 0.4 eV on average, nearly always too narrow, and 28 edges of absorption by as much, either way."}}, "run_times": {"this_property": ["HSE06 single point with band energies, 2 runs (26 atoms): 31 s (8 k-points, bands at 3 k-points) and 39 s (18 k-points, bands at 9 k-points) on 16 vCPUs (AMD EPYC).", "HSE06+SOC single point with band energies (26 atoms, 8 k-points, bands at 3 k-points): 3.1 min on 32 vCPUs (AMD EPYC).", "Together these used 2.0 vCPU-hours."]}}